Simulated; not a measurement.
{"material": "amorphous Ge₂₁In₂₀P₁₂Se₄₇", "nominal_atomic_percent": {"Ge": 21.0, "In": 20.0, "P": 12.0, "Se": 47.0}, "how_its_cells_were_made": "A learned potential (a NEP) cooled 6 melts of about 100 atoms (starting temperature 1200 K) at 0.7 K/ps, under 0.3 GPa, and another, PET-MAD, annealed them. VASP, in r²SCAN+rVV10 without spin, then relaxed each glass's atoms and volume at 0 K. The melts were cooled under a load, which was chosen to bring six trial glasses near their measured densities. So fast a quench leaves more disorder than a real glass has, and the composition may really crystallise or unmix.", "cell": "Number 5 of 6. One cell's values scatter about the glass's.", "atoms_in_the_cell": {"Ge": 21, "In": 20, "P": 12, "Se": 47}, "structure": {"method": "A learned potential's quench, last relaxed in r²SCAN+rVV10 by our DFT code.", "cubic_cell_side_angstrom": 13.795, "positions_angstrom": {"Ge": [[9.06, 7.31, 2.57], [8.82, 10.97, 6.95], [3.04, 4.75, 5.36], [12.07, 4.49, 6.55], [2.29, 2.26, 5.29], [3.55, 5.15, 1.65], [9.51, 4.0, 5.8], [0.1, 2.6, 6.63], [5.53, 8.8, 9.34], [7.68, 8.24, 10.47], [12.31, 3.36, 10.03], [7.81, 13.55, 0.97], [7.82, 12.71, 8.86], [2.8, 10.5, 8.57], [1.85, 12.77, 12.41], [6.64, 8.15, 2.48], [8.92, 9.56, 13.45], [9.5, 11.34, 2.85], [5.4, 11.79, 2.68], [12.51, 3.45, 12.69], [5.59, 5.03, 5.6]], "In": [[7.0, 2.39, 8.33], [11.38, 7.32, 10.19], [1.23, 10.97, 2.93], [3.96, 4.98, 8.89], [9.43, 1.43, 11.11], [12.98, 8.86, 13.26], [4.31, 2.96, 12.5], [2.73, 1.66, 9.67], [12.42, 4.47, 2.91], [11.95, 13.11, 0.02], [8.1, 3.4, 2.49], [6.99, 5.7, 13.44], [1.99, 8.77, 10.39], [11.6, 8.85, 4.99], [2.99, 8.83, 0.59], [10.98, 11.04, 10.32], [10.47, 0.87, 7.57], [4.74, 1.04, 3.1], [0.64, 0.56, 2.17], [0.33, 12.35, 6.28]], "P": [[10.09, 7.32, 6.44], [3.69, 9.95, 6.38], [5.11, 11.66, 6.13], [4.81, 11.02, 9.72], [4.83, 8.19, 7.16], [9.01, 6.29, 4.78], [6.81, 8.46, 6.28], [6.91, 10.52, 5.51], [8.66, 8.6, 7.49], [7.29, 10.33, 3.41], [5.52, 12.35, 8.19], [6.88, 6.94, 4.69]], "Se": [[4.33, 2.35, 7.74], [12.55, 12.53, 2.46], [2.46, 12.84, 1.04], [8.06, 0.33, 6.74], [3.13, 2.91, 1.02], [2.04, 13.04, 4.43], [11.08, 8.48, 2.44], [2.49, 6.17, 3.48], [0.55, 8.7, 1.63], [12.82, 5.45, 8.76], [6.27, 11.86, 0.34], [6.8, 3.08, 4.87], [6.45, 5.31, 7.84], [11.66, 9.34, 8.55], [4.19, 7.24, 10.52], [12.46, 0.66, 5.86], [8.91, 6.27, 10.13], [13.01, 6.04, 4.93], [13.17, 5.1, 0.52], [6.44, 4.09, 11.57], [1.47, 12.48, 8.63], [0.73, 2.81, 3.37], [2.19, 5.93, 7.22], [13.62, 1.29, 13.31], [6.84, 1.88, 0.76], [6.98, 0.85, 10.54], [10.18, 3.01, 12.99], [0.19, 1.77, 8.97], [0.2, 9.87, 5.32], [8.47, 13.6, 3.21], [8.52, 10.47, 11.09], [11.21, 13.59, 9.85], [9.47, 13.03, 13.09], [9.65, 3.08, 8.83], [3.02, 10.36, 12.32], [6.8, 8.23, 12.82], [10.68, 7.82, 12.79], [3.88, 0.41, 11.64], [10.44, 11.3, 5.2], [9.29, 5.39, 1.07], [3.85, 9.79, 2.86], [5.93, 5.22, 2.02], [3.39, 6.44, 13.52], [10.44, 2.87, 3.72], [2.5, 4.04, 10.89], [0.16, 7.28, 11.4], [12.86, 11.23, 12.16]]}}, "density": {"method": "The volume that VASP's r²SCAN+rVV10 gave after the learned potential's quench.", "known_error": "It was about 4% under the measured density in 32 chalcogenide glasses and films.", "g_per_cm3": 5.0}, "thermal_conductivity": {"method": "Calculated by the harmonic theory of Allen and Feldman, in r²SCAN+rVV10 without spin, by our plane-wave PAW DFT code. That relaxed the cell's atoms again at its volume, to 0.003 eV/Å, and found its force constants by perturbation theory, at 300 eV and Γ. They were interpolated to 4×4×4 wavevectors, with the long-ranged forces of the Born charges. A mode's diffusivity sums its couplings to the others by the heat flux, and we gave that sum's delta function a Gaussian's standard deviation of 0.45 meV, which is four spacings of the lower half of the modes. The modes have Bose–Einstein statistics, and the structure is frozen at every temperature. Anharmonicity, the long free paths of sound waves, any electrons' heat and a film's interfaces are left out.", "known_error": "It usually reads low, and it failed its check on changes. For about 35 chalcogenide glasses and films at room temperature, it gave a median of about 0.75 of the measured value, and 0.6 to 1.15 for eight in ten. Most bulk selenides read about 0.7, as did Ge₂Sb₂Te₅, the best-measured film, while one laboratory's films and two Te-rich glasses mostly read high. It followed the changes among bulk Ge–Ga–Se glasses, but among like tellurides it did worse than assuming none. Other temperatures are unchecked, and many such glasses soften or crystallise below 600 K.", "at_300_k_w_per_m_k": 0.198, "along_x_y_and_z_at_300_k_w_per_m_k": [0.205, 0.187, 0.202], "by_temperature_w_per_m_k": {"100 K": 0.172, "150 K": 0.187, "200 K": 0.193, "250 K": 0.196, "300 K": 0.198, "400 K": 0.2, "500 K": 0.2, "600 K": 0.201}}, "dielectric_response": {"method": "Perturbation theory in r²SCAN+rVV10 by our DFT code, on one shifted k-point, with the ions' part from the harmonic modes at Γ. One soft mode can dominate that part in a cell.", "known_error": "These weren't checked against measurements, and defect levels in a quenched cell's gap can inflate them. In 99 chalcogenide cells the electronic constant was a median 6% above that of a method in VASP, and the static one 9%. In this cell, the program warned that the k-points may be too few for this response.", "electronic_dielectric_constant": 11.4, "static_dielectric_constant": 21.6, "mean_born_charges_e": {"Ge": 1.93, "In": 3.2, "P": -0.33, "Se": -2.14}}, "run_times": ["r²SCAN+rVV10 relaxation, perturbation theory with a field and Allen–Feldman sums in our DFT code (100 atoms): 976 s on 16 vCPUs (AMD EPYC)."]}